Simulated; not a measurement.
{"formula": "BaYSn2", "space_group": "P4/mmm", "property": "Bader charges", "method": {"name": "r²SCAN, with Bader's analysis of the density", "program": "our DFT code", "known_error": "In our tests on over 100 crystals, our DFT code's and VASP's mean charges of an element differed by 0.01 e in the median, and by about 0.3 e at most, in perchlorates, where our DFT code's match a calculation with all the electrons."}, "notes": ["A Bader charge is not an oxidation state: in a salt it's usually smaller, and in an alloy it also counts how the atoms share the space.", "Our own script averages the atoms' charges, and gives any maximum of the density on a bond between two like atoms of a non-metal or metalloid to those atoms.", "Electrons between the atoms, as in an electride, count as an atom's unless the density has a maximum there.", "The values leave out spin–orbit coupling."], "structure": {"cell": {"a": 4.124, "c": 7.547}, "sites": [["Ba", "1a", 0, 0, 0], ["Y", "1b", 0, 0, 0.5], ["Sn", "2h", 0.5, 0.5, 0.305]], "relaxed_in": "r²SCAN", "starting_structure": "a calculated one from the Alexandria database"}, "values": {"mean_charges_e": {"Ba": 1.15, "Y": 1.55, "Sn": -1.35}, "mean_basin_volumes_Å3": {"Ba": 30.1, "Y": 18.1, "Sn": 40.1}}, "ground_state": {"method": "r²SCAN", "program": "our DFT code", "energy_above_hull_meV_per_atom": 108, "magnetic_order": "none"}, "run_times": {"this_property": ["Our DFT code, r²SCAN single point with Bader charges (4 atoms, 1,536 k-points): 14 s on 4 vCPUs (AMD EPYC)."]}}